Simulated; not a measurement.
{"formula": "Cu2MnS3", "space_group": "Fdd2", "property": "relaxed structure and formation energy", "method": {"name": "r²SCAN", "program": "dft", "known_error": "On magnetic metals in our tests, it missed measured formation enthalpies by 0.08 eV per atom and volumes by 2% on average. Its competing phases and elements may have used any of our builds. Put on one zero, their energies agreed within 0.13 meV per atom in nine of ten, but about one magnetic run in fifty ended in another state."}, "notes": ["A learned potential took the relaxation's first steps, and DFT finished it. No distortion of lower symmetry was looked for, except any that an order of spins or orbitals brings, so the crystal may be unstable against one.", "The hull is built from a list of measured and predicted phases of these elements, in the same method. Most of those were relaxed by a learned potential and then loosely by DFT, which in a few left the potential's cell as it was.", "In our tests the cohesive energies of 22 transition metals missed by 0.4 eV per atom on average, and a compound carries its elements' errors in proportion.", "The states at the Fermi level are averaged over about 0.1 eV.", "A label such as Cu1 counts that element's sites, in the structure's order.", "The formation energy is relative to fcc Cu, antiferromagnetic δ-Mn (lower in r²SCAN than its usual form) and orthorhombic S₈.", "Our list of phases has no other structure of this formula, so none was compared.", "Without a U, r²SCAN can turn an insulating sulfide or selenide with moments into a metal, as r²SCAN did GaV₄S₈ in our tests, though most such metals had no gap in HSE06 either.", "r²SCAN can give a metal moments that are too large, or that the real one lacks, and can choose the wrong order."], "values": {"formation_energy_eV_per_atom": -0.555, "energy_above_hull_meV_per_atom": 16, "cohesive_energy_eV_per_atom": 3.87, "band_gap_eV": 0.0, "states_at_fermi_level_per_eV_per_atom": 0.46, "unenhanced_sommerfeld_coefficient_mJ_per_K2_per_mol_of_atoms": 1.09, "density_g_per_cm3": 4.23, "volume_Å3_per_atom": 18.21, "magnetic_order": "ferrimagnetic", "kind_of_order_is_decided_in_this_method": true, "net_moment_μB_per_formula_unit": 3.0, "dimensions_of_bonding": 3, "is_polar": true, "nearest_neighbours_Å": {"Cu–S": 2.26, "Mn–S": 2.28}, "neighbours": {"Cu1, Cu2 and Cu3": "4 S at 2.26 to 2.28 Å [CuS₄ tetrahedron]", "Mn": "4 S (2 at 2.28 and 2 at 2.33 Å) [MnS₄ tetrahedron]", "S1": "2 Cu at 2.27 and 2.28 Å and 2 Mn at 2.33 Å", "S2 and S3": "3 Cu at 2.26 to 2.27 Å and 1 Mn at 2.28 Å"}, "shortest_distances_of_other_pairs_Å": {"Cu–Mn": 3.66, "Cu–Cu": 3.68, "Mn–Mn": 3.75}, "lowest_mixture_of_other_formulas": [{"formula": "CuMn2S4", "space_group": "Fd-3m", "share_of_atoms": 0.583, "formation_energy_eV_per_atom": -0.788, "structure_is_by_analogy": true}, {"formula": "Cu3S2", "space_group": "P-42_1m", "share_of_atoms": 0.417, "formation_energy_eV_per_atom": -0.267, "structure_is_by_analogy": true}], "energy_above_that_mixture_meV_per_atom": 16}, "structure": {"cell": {"a": 7.442, "b": 22.274, "c": 10.544}, "sites": [["Cu", "8a", 0, 0, 0], ["Cu", "8a", 0, 0, 0.4983], ["Cu", "16b", 0.0039, 0.1669, 0.4967], ["Mn", "16b", 0.004, 0.3321, 0.4978], ["S", "16b", -0.0046, 0.4178, 0.372], ["S", "16b", 0.0004, 0.2508, 0.8711], ["S", "16b", -0.0018, 0.0832, 0.3747]], "relaxed_in": "r²SCAN", "before_relaxation": {"source": "a calculated one from the Alexandria database", "space_group": "Fdd2", "cell": {"a": 7.443, "b": 22.326, "c": 10.486}, "sites": [["Cu", "8a", 0, 0, 0], ["Cu", "8a", 0, 0, 0.4974], ["Cu", "16b", 0.0038, 0.1681, 0.4964], ["Mn", "16b", 0.005, 0.3334, 0.4978], ["S", "16b", 0.0003, 0.417, 0.3704], ["S", "16b", 0.0014, 0.2476, 0.8741], ["S", "16b", 0.0033, 0.0838, 0.3728]]}}, "notes_on_the_results": {"notes": ["Through its 4 S, Cu1 shares corners with 6 Cu (Cu–S–Cu 109 to 111°) and 6 Mn. Through its 4 S, Cu2 shares corners with 8 Cu (Cu–S–Cu 110 to 111°) and 4 Mn. Through its 4 S, Cu3 shares corners with 7 Cu (Cu–S–Cu 109 to 111°) and 5 Mn. Through its 4 S, Mn shares corners with 10 Cu and 2 Mn (Mn–S–Mn 107°).", "The relaxed crystal is itself among the listed phases, one from Alexandria."]}, "run_times": {"relaxation_and_ground_state": ["The learned potential PET-OMat, first guess at the structure, which DFT may not use (24 atoms): 12 s on 4 vCPUs (AMD EPYC).", "r²SCAN single point (24 atoms, 24 k-points, spin-polarised): 53 s on 4 vCPUs (AMD EPYC).", "r²SCAN single point, 14 runs (spin-polarised): from 36 s (24 atoms, 120 k-points, light settings) to 3.8 min (48 atoms, 120 k-points) on 16 vCPUs (AMD EPYC), summing to 22 min.", "r²SCAN relaxation, 4 runs (spin-polarised): from 88 s (24 atoms, 96 k-points, 4 steps) to 4.7 min (48 atoms, 54 k-points, 5 steps) on 16 vCPUs (AMD EPYC), summing to 10 min.", "r²SCAN single point with band energies, 2 runs (24 atoms, 240 k-points, spin-polarised): 84 s (bands at 12 k-points) and 2.8 min (bands at 120 k-points) on 16 vCPUs (AMD EPYC).", "Together these used 9.8 vCPU-hours."]}}